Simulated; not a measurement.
{"material": "amorphous Si₀.₇Zn₀.₃O₁.₇ on 4H-SiC", "family": "amorphous insulators on GaN and silicon carbide", "design": {"channel": "4H-SiC", "host": "Si", "guest": "Zn", "share": 0.3, "nitrogen": 0}, "what": "one cell of amorphous Si₀.₇Zn₀.₃O₁.₇", "formula": "Zn13O75Si31", "method": "Quenched from the melt with the learned potential PET-MAD, which also gave the vibrations, and relaxed with its cell in r²SCAN (our DFT code). The gap with vibrations is from one snapshot, so its difference from the gap at rest is noisy. A gap is at Γ. It passes over one filled level for every 20 anions, and up to as many empty ones that are spread over fewer than ten atoms. The optical permittivity is from r²SCAN in VASP.", "check_against_measurements": {"summary": "Barriers for holes were compared with 18 photoemission values from three groups, mostly of simple oxides on GaN. A change of insulator within one group's values was 0.63 eV off, against 1.03 eV for predicting no change, but among the metal oxides alone it was hardly better than predicting no change. Barriers for electrons failed the same check (1.6 eV off, no better than no change), and oxynitrides, the interface's own dipole and the other properties are unchecked.", "properties": {"barrier for holes": {"bar": "missed, with an error in a change of 0.63 eV, where 0.5 was allowed and predicting no change gives 1.03", "least_change_taken_as_resolved": "0.65 eV"}}, "failed": {"barrier for electrons": "an error in a change of 1.63 eV, against a bar of 0.50 and 1.60 for predicting no change"}}, "known_limit": "Against 12 measured cases on GaN and SiC, ten of this method's conduction edges were within about 0.8 eV, as often high as low. MgO's was about 3 eV too low, and that of an oxide of Al and Ti 1.5 eV too high. So a change in the barrier for electrons between insulators was no better than predicting none.", "caveats": ["By our own rule, a cell is partly crystallised if its cations' strongest Bragg peak is over half a perfect crystal's. Glassy ones have 0.15 to 0.4 of it, and some lie between.", "The hybrid's gaps of these glasses can miss those of real films by about 2 eV either way. Silica's is 9.9 eV against a measured 8.9 (Afanas'ev and Stesmans, 2000), and MgO's barriers on GaN are 2.3 eV for holes and 0.1 for electrons, against a measured 1.2 and 2.8 (Supardan and colleagues, 2019)."], "quench_ps": 14.1, "partly_crystallised": false, "density_g_cm3": 2.824, "optical_permittivity_zz": 2.392, "gap_ev": {"r2scan": 4.087, "hse06": 5.346, "dielectric_dependent_pbe0": 7.849, "dielectric_dependent_pbe0_with_vibrations": 7.519}, "cations": {"Si": {"anions_around": 4.0, "median_bond_angstrom": 1.621}, "Zn": {"anions_around": 3.538, "median_bond_angstrom": 1.945}}, "largest_force_left_ev_angstrom": 0.045, "structure_from_learned_potential": {"lattice_angstrom": [[12.016, 0.0, 0.0], [0.0, 12.016, 0.0], [0.0, 0.0, 12.016]], "sites_fractional": [["O", 0.236, 0.8847, 0.859], ["O", 0.1543, 0.1479, 0.6097], ["O", 0.3378, 0.5842, 0.5652], ["O", 0.7905, 0.401, 0.8708], ["Si", 0.244, 0.6829, 0.566], ["Si", 0.9426, 0.8635, 0.2797], ["Si", 0.0526, 0.3193, 0.9692], ["Si", 0.0076, 0.1904, 0.2975], ["O", 0.4464, 0.3726, 0.4382], ["O", 0.8669, 0.8715, 0.3974], ["O", 0.4319, 0.1134, 0.272], ["Si", 0.6718, 0.1085, 0.9723], ["Zn", 0.674, 0.453, 0.1743], ["O", 0.8655, 0.9308, 0.1945], ["Si", 0.8557, 0.2232, 0.5934], ["Zn", 0.1557, 0.8851, 0.4067], ["Si", 0.8495, 0.7857, 0.5046], ["O", 0.9617, 0.7349, 0.2478], ["O", 0.0984, 0.1822, 0.3973], ["Si", 0.9051, 0.6382, 0.1758], ["O", 0.2592, 0.0343, 0.397], ["Si", 0.1353, 0.1132, 0.0952], ["O", 0.4306, 0.9493, 0.054], ["Si", 0.67, 0.455, 0.902], ["O", 0.4221, 0.745, 0.1467], ["O", 0.9583, 0.3509, 0.0616], ["Si", 0.1081, 0.2403, 0.5211], ["O", 0.8902, 0.1498, 0.3458], ["O", 0.239, 0.4534, 0.246], ["O", 0.9455, 0.5219, 0.634], ["O", 0.0608, 0.9685, 0.5156], ["O", 0.4772, 0.986, 0.5467], ["O", 0.0163, 0.0013, 0.7208], ["Si", 0.0031, 0.5745, 0.5246], ["O", 0.3738, 0.5154, 0.8172], ["O", 0.897, 0.7234, 0.8336], ["O", 0.7286, 0.729, 0.5095], ["O", 0.5885, 0.6161, 0.1411], ["O", 0.6286, 0.4176, 0.0262], ["Si", 0.313, 0.0429, 0.2757], ["Si", 0.6643, 0.705, 0.2116], ["Si", 0.8389, 0.2757, 0.8495], ["O", 0.6892, 0.816, 0.1411], ["Zn", 0.4937, 0.3196, 0.0341], ["O", 0.6605, 0.8102, 0.8738], ["O", 0.4174, 0.8645, 0.7199], ["O", 0.5712, 0.1753, 0.0343], ["O", 0.6108, 0.7332, 0.3308], ["Si", 0.927, 0.7663, 0.9541], ["O", 0.1264, 0.0069, 0.0133], ["Zn", 0.4223, 0.6122, 0.6976], ["Si", 0.7775, 0.9098, 0.0965], ["Zn", 0.9303, 0.0303, 0.4407], ["O", 0.5198, 0.7755, 0.5366], ["O", 0.8095, 0.3716, 0.2232], ["O", 0.2503, 0.7344, 0.6953], ["O", 0.2592, 0.7906, 0.4828], ["O", 0.7653, 0.2726, 0.5118], ["Si", 0.2841, 0.8585, 0.7378], ["Si", 0.3632, 0.4665, 0.2061], ["O", 0.4097, 0.3478, 0.6814], ["Zn", 0.2714, 0.4464, 0.9219], ["O", 0.8587, 0.0798, 0.5897], ["Si", 0.1635, 0.8835, 0.9735], ["O", 0.9394, 0.691, 0.491], ["O", 0.1891, 0.3465, 0.5035], ["O", 0.3937, 0.3309, 0.9116], ["O", 0.0575, 0.9237, 0.2955], ["O", 0.5573, 0.6719, 0.737], ["Zn", 0.4373, 0.2626, 0.3235], ["O", 0.0336, 0.1266, 0.182], ["O", 0.7673, 0.1917, 0.9286], ["O", 0.776, 0.6263, 0.2213], ["Si", 0.5134, 0.8838, 0.6219], ["Si", 0.9361, 0.3938, 0.1848], ["O", 0.2453, 0.1026, 0.1741], ["O", 0.4244, 0.346, 0.1809], ["Si", 0.1142, 0.0204, 0.627], ["O", 0.0068, 0.4921, 0.4223], ["O", 0.6879, 0.5893, 0.8951], ["O", 0.3836, 0.5369, 0.0864], ["O", 0.055, 0.8076, 0.9591], ["O", 0.626, 0.414, 0.3237], ["Si", 0.68, 0.9256, 0.8059], ["Si", 0.4407, 0.3956, 0.7993], ["O", 0.9714, 0.269, 0.8721], ["Zn", 0.3392, 0.9472, 0.4998], ["Si", 0.3598, 0.8615, 0.1232], ["Si", 0.4696, 0.6429, 0.0764], ["Si", 0.6001, 0.6887, 0.8602], ["O", 0.8078, 0.9691, 0.7859], ["O", 0.1225, 0.4252, 0.9322], ["O", 0.9685, 0.5234, 0.1939], ["Zn", 0.4838, 0.0766, 0.119], ["Si", 0.6049, 0.7015, 0.4639], ["O", 0.4977, 0.6785, 0.9512], ["O", 0.3354, 0.9128, 0.2465], ["Si", 0.8882, 0.9777, 0.6802], ["O", 0.5693, 0.5705, 0.4713], ["O", 0.6297, 0.9095, 0.683], ["O", 0.2294, 0.9531, 0.6549], ["O", 0.8211, 0.2432, 0.7213], ["O", 0.5761, 0.4119, 0.8153], ["Si", 0.5224, 0.4746, 0.387], ["Zn", 0.3318, 0.4051, 0.5599], ["O", 0.871, 0.8635, 0.6113], ["O", 0.9815, 0.2644, 0.5641], ["O", 0.1366, 0.223, 0.0174], ["Zn", 0.7691, 0.3248, 0.3706], ["O", 0.0162, 0.3246, 0.2694], ["O", 0.2418, 0.8281, 0.0669], ["Zn", 0.136, 0.4343, 0.3604], ["Zn", 0.9144, 0.6054, 0.7499], ["O", 0.441, 0.5344, 0.2959], ["O", 0.9061, 0.6687, 0.0461], ["O", 0.1275, 0.6222, 0.5512], ["O", 0.6252, 0.0287, 0.8739], ["O", 0.7152, 0.025, 0.0709], ["O", 0.8469, 0.8692, 0.9901]]}, "structure_after_r2scan": {"lattice_angstrom": [[12.103, -0.27, 0.271], [-0.27, 11.768, 0.066], [0.271, 0.066, 12.068]], "sites_fractional": [["O", 0.2389, 0.9001, 0.855], ["O", 0.1493, 0.1505, 0.6056], ["O", 0.3314, 0.5852, 0.5771], ["O", 0.8005, 0.4241, 0.8603], ["Si", 0.2343, 0.6776, 0.5767], ["Si", 0.9415, 0.8648, 0.2743], ["Si", 0.0584, 0.3226, 0.9709], ["Si", 0.0109, 0.1912, 0.3009], ["O", 0.444, 0.362, 0.4431], ["O", 0.8649, 0.8684, 0.3945], ["O", 0.4289, 0.1045, 0.2691], ["Si", 0.6815, 0.1182, 0.9756], ["Zn", 0.6824, 0.447, 0.1738], ["O", 0.8733, 0.9376, 0.1896], ["Si", 0.8585, 0.2302, 0.593], ["Zn", 0.1476, 0.8734, 0.4082], ["Si", 0.8515, 0.7824, 0.5053], ["O", 0.9483, 0.7349, 0.2364], ["O", 0.1037, 0.1888, 0.3945], ["Si", 0.8999, 0.6327, 0.1654], ["O", 0.2543, 0.0277, 0.395], ["Si", 0.1368, 0.1117, 0.096], ["O", 0.4333, 0.9436, 0.0506], ["Si", 0.6741, 0.4629, 0.8993], ["O", 0.4109, 0.7391, 0.1512], ["O", 0.9588, 0.3394, 0.0642], ["Si", 0.1096, 0.2452, 0.5184], ["O", 0.8941, 0.1449, 0.3531], ["O", 0.2408, 0.4416, 0.2506], ["O", 0.9169, 0.518, 0.6292], ["O", 0.0572, 0.9634, 0.5153], ["O", 0.4756, 0.9894, 0.5333], ["O", 0.0114, 0.9965, 0.7191], ["Si", 0.9954, 0.5741, 0.5307], ["O", 0.3856, 0.516, 0.8268], ["O", 0.9013, 0.7179, 0.8242], ["O", 0.7359, 0.7096, 0.5066], ["O", 0.5825, 0.6197, 0.1403], ["O", 0.6382, 0.4216, 0.0256], ["Si", 0.304, 0.04, 0.2701], ["Si", 0.6661, 0.7013, 0.2085], ["Si", 0.8492, 0.2939, 0.8455], ["O", 0.6993, 0.8158, 0.1395], ["Zn", 0.5004, 0.3168, 0.0371], ["O", 0.6527, 0.8233, 0.8723], ["O", 0.4101, 0.8651, 0.7077], ["O", 0.585, 0.1786, 0.0492], ["O", 0.6203, 0.7292, 0.3316], ["Si", 0.9301, 0.7601, 0.9434], ["O", 0.129, 0.9969, 0.0244], ["Zn", 0.4208, 0.6152, 0.6995], ["Si", 0.7908, 0.9125, 0.0909], ["Zn", 0.9297, 0.0252, 0.4459], ["O", 0.5346, 0.7815, 0.5355], ["O", 0.8077, 0.3599, 0.2253], ["O", 0.2347, 0.7364, 0.7015], ["O", 0.2507, 0.7839, 0.4859], ["O", 0.7674, 0.2754, 0.5162], ["Si", 0.2778, 0.8637, 0.7331], ["Si", 0.3659, 0.4568, 0.2116], ["O", 0.4149, 0.3506, 0.6875], ["Zn", 0.2875, 0.4518, 0.946], ["O", 0.8618, 0.0852, 0.5928], ["Si", 0.1659, 0.8788, 0.9702], ["O", 0.953, 0.702, 0.4979], ["O", 0.1929, 0.3554, 0.5053], ["O", 0.4003, 0.3275, 0.9208], ["O", 0.0609, 0.9165, 0.2935], ["O", 0.555, 0.6802, 0.7366], ["Zn", 0.4377, 0.2528, 0.3279], ["O", 0.0373, 0.1263, 0.1867], ["O", 0.7747, 0.2117, 0.931], ["O", 0.7687, 0.6124, 0.21], ["Si", 0.513, 0.8929, 0.6147], ["Si", 0.9354, 0.387, 0.1854], ["O", 0.2462, 0.1095, 0.1713], ["O", 0.4285, 0.3382, 0.1859], ["Si", 0.1109, 0.0181, 0.6233], ["O", 0.0043, 0.5002, 0.4217], ["O", 0.6858, 0.6006, 0.8873], ["O", 0.3856, 0.5272, 0.0889], ["O", 0.0595, 0.7984, 0.9492], ["O", 0.6257, 0.4133, 0.3253], ["Si", 0.6704, 0.9422, 0.8045], ["Si", 0.4468, 0.3948, 0.8058], ["O", 0.9804, 0.2935, 0.8653], ["Zn", 0.3376, 0.9423, 0.4929], ["Si", 0.3524, 0.8543, 0.1175], ["Si", 0.4678, 0.643, 0.0795], ["Si", 0.5958, 0.6966, 0.8579], ["O", 0.8015, 0.978, 0.7867], ["O", 0.1372, 0.4326, 0.9515], ["O", 0.9651, 0.5214, 0.188], ["Zn", 0.4886, 0.0688, 0.1204], ["Si", 0.6107, 0.6975, 0.4648], ["O", 0.4958, 0.6812, 0.9541], ["O", 0.3138, 0.9078, 0.2357], ["Si", 0.884, 0.9792, 0.6804], ["O", 0.561, 0.5666, 0.4751], ["O", 0.619, 0.9324, 0.684], ["O", 0.2255, 0.9557, 0.6482], ["O", 0.8285, 0.2545, 0.7218], ["O", 0.5832, 0.4096, 0.8182], ["Si", 0.5198, 0.469, 0.3892], ["Zn", 0.3314, 0.4011, 0.5707], ["O", 0.8557, 0.8661, 0.6099], ["O", 0.9845, 0.2737, 0.5588], ["O", 0.1323, 0.2162, 0.008], ["Zn", 0.762, 0.3277, 0.3761], ["O", 0.0152, 0.3277, 0.2708], ["O", 0.2437, 0.8136, 0.0525], ["Zn", 0.1329, 0.4415, 0.3638], ["Zn", 0.8836, 0.581, 0.7608], ["O", 0.4415, 0.5275, 0.2996], ["O", 0.9022, 0.6582, 0.0352], ["O", 0.1199, 0.6066, 0.5702], ["O", 0.6246, 0.0473, 0.8767], ["O", 0.7314, 0.0272, 0.0604], ["O", 0.8589, 0.8669, 0.9851]]}, "run_times": ["r²SCAN and HSE06 on the channel's crystal in our DFT code (8 atoms): 8 s on 16 vCPUs (Intel Xeon).", "melt, quench and vibrations of the glass with PET-MAD, 6 runs (119 atoms): 2,493 to 3,565 s each on 4 vCPUs (AMD EPYC).", "r²SCAN relaxation of the glass in our DFT code, 6 runs (119 atoms): 314 to 859 s each on 16 vCPUs (AMD EPYC).", "levels of the glass in our DFT code, once with HSE06 and twice with dielectric-dependent PBE0, 6 runs (119 atoms): 268 to 503 s each on 16 vCPUs (AMD EPYC, Intel Xeon).", "melt and quench of the insulator on the channel with PET-MAD, 10 runs (288 atoms): 890 to 1,532 s each on 16 vCPUs (AMD EPYC, Intel Xeon).", "r²SCAN relaxation of the stack in our DFT code, 10 runs (384 atoms): 181 to 526 s each on 16 vCPUs (AMD EPYC, Intel Xeon)."]}